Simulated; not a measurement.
{"series": "Atoms on a site of Mo, beside O on a site of S, in monolayer MoS₂", "what_changes": "what is put in", "about": "These values are gathered from the members' own records, and the series may have further members that aren't given here. A pair of members is compared in the methods that have both. The methods disagree on it if two put it in opposite orders, each by more than any stated margin, and it's otherwise too close to tell if one is within that margin. Signs are counted likewise. A percentage is null where the mean size is within the margin. Agreement between methods doesn't show that they're right.", "quantities": [{"quantity": "the neutral defect's formation energy, with every element from its own phase, in eV", "methods_and_checks": ["Plane-wave DFT, of single defects or pairs in free-standing monolayers, in cells of 72 to 252 sites at Γ, with no spin–orbit coupling. Each charge's lowest shape and spin was searched for, and charged cells are corrected to a lone defect. HSE06, r²SCAN+rVV10 and rev-vdW-DF2 are relaxed on their own lattices. The screened hybrid, whose exact exchange follows the sheet's screening, is a single point on HSE06's structure. X_Y is X on a site of Y, v a vacancy, ad an adatom and i an interstitial. The levels missed their lab check, by about 15% of the gap against 12 that were measured on substrates, and ordered those no better than chance. HSE06's type of doping was right in 24 of 26 cases. No formation energy was checked against a measurement."], "members": [{"member": "v_Mo–O_S", "HSE06": 6.57, "r²SCAN+rVV10": 5.8, "rev-vdW-DF2": 5.47}, {"member": "Al_Mo–O_S", "HSE06": 1.93, "r²SCAN+rVV10": 1.38, "rev-vdW-DF2": 1.46}, {"member": "Si_Mo–O_S", "HSE06": 2.76, "r²SCAN+rVV10": 2.3, "rev-vdW-DF2": 2.35}, {"member": "Sc_Mo–O_S", "HSE06": -0.91, "r²SCAN+rVV10": -1.59, "rev-vdW-DF2": -1.41}, {"member": "Ti_Mo–O_S", "HSE06": -1.46, "r²SCAN+rVV10": -2.01, "rev-vdW-DF2": -1.88}, {"member": "V_Mo–O_S", "note": "Its reservoir is a metal that HSE06 suits poorly.", "HSE06": -0.96, "r²SCAN+rVV10": -1.33, "rev-vdW-DF2": -1.25}, {"member": "Cr_Mo–O_S", "note": "Its reservoir is a metal that HSE06 suits poorly.", "HSE06": 0.82, "r²SCAN+rVV10": -0.16, "rev-vdW-DF2": -0.53}, {"member": "Fe_Mo–O_S", "note": "Its reservoir is a metal that HSE06 suits poorly.", "HSE06": 2.56, "r²SCAN+rVV10": 2.15, "rev-vdW-DF2": 1.87}, {"member": "Co_Mo–O_S", "note": "Its reservoir is a metal that HSE06 suits poorly. At the charge 0, r²SCAN+rVV10 has another shape or spin than HSE06, and rev-vdW-DF2 starts from that. ", "HSE06": 3.22, "r²SCAN+rVV10": 2.61, "rev-vdW-DF2": 2.33}, {"member": "Ni_Mo–O_S", "note": "Its reservoir is a metal that HSE06 suits poorly.", "HSE06": 3.71, "r²SCAN+rVV10": 3.06, "rev-vdW-DF2": 2.95}, {"member": "Cu_Mo–O_S", "HSE06": 5.11, "r²SCAN+rVV10": 4.35, "rev-vdW-DF2": 4.31}, {"member": "Zn_Mo–O_S", "note": "At the charge 0, r²SCAN+rVV10 has another shape or spin than HSE06, and rev-vdW-DF2 starts from that.", "HSE06": 4.46, "r²SCAN+rVV10": 3.74, "rev-vdW-DF2": 3.77}, {"member": "Y_Mo–O_S", "HSE06": -0.39, "r²SCAN+rVV10": -1.15, "rev-vdW-DF2": -0.96}, {"member": "Zr_Mo–O_S", "HSE06": -1.75, "r²SCAN+rVV10": -2.34, "rev-vdW-DF2": -2.15}, {"member": "Nb_Mo–O_S", "HSE06": -1.69, "r²SCAN+rVV10": -2.04, "rev-vdW-DF2": -1.88}, {"member": "Ru_Mo–O_S", "note": "Its reservoir is a metal that HSE06 suits poorly. At the charge 0, r²SCAN+rVV10 has another shape or spin than HSE06, and rev-vdW-DF2 starts from that.", "HSE06": 1.99, "r²SCAN+rVV10": 1.79, "rev-vdW-DF2": 1.7}, {"member": "Pd_Mo–O_S", "note": "Its reservoir is a metal that HSE06 suits poorly. At the charge 0, r²SCAN+rVV10 has another shape or spin than HSE06, and rev-vdW-DF2 starts from that.", "HSE06": 3.97, "r²SCAN+rVV10": 3.48, "rev-vdW-DF2": 3.31}, {"member": "Sn_Mo–O_S", "note": "At the charge 0, r²SCAN+rVV10 has another shape or spin than HSE06, and rev-vdW-DF2 starts from that.", "HSE06": 4.32, "r²SCAN+rVV10": 3.61, "rev-vdW-DF2": 3.7}, {"member": "Sb_Mo–O_S", "HSE06": 4.8, "r²SCAN+rVV10": 4.16, "rev-vdW-DF2": 4.05}, {"member": "Hf_Mo–O_S", "HSE06": -1.66, "r²SCAN+rVV10": -2.29, "rev-vdW-DF2": -2.08}, {"member": "Ta_Mo–O_S", "HSE06": -1.73, "r²SCAN+rVV10": -2.06, "rev-vdW-DF2": -1.9}, {"member": "W_Mo–O_S", "HSE06": -0.93, "r²SCAN+rVV10": -1.2, "rev-vdW-DF2": -1.26}, {"member": "Re_Mo–O_S", "note": "Its reservoir is a metal that HSE06 suits poorly.", "HSE06": 0.99, "r²SCAN+rVV10": 0.71, "rev-vdW-DF2": 0.67}, {"member": "Pt_Mo–O_S", "note": "Its reservoir is a metal that HSE06 suits poorly.", "HSE06": 3.73, "r²SCAN+rVV10": 3.35, "rev-vdW-DF2": 3.17}], "agreement": {"margin": 0.1, "all methods": {"on_each_member's_sign": {"agree": 23, "disagree": 1}, "on_each_pair's_order": {"agree": 260, "disagree": 0, "too_close_to_tell": 16}}, "r²SCAN+rVV10 against HSE06": {"on_each_member's_sign": {"agree": 23, "disagree": 1}, "on_each_pair's_order": {"agree": 262, "disagree": 0, "too_close_to_tell": 14}, "mean_difference": -0.547, "mean_absolute_difference_as_percent_of_the_mean_size": 21.1, "mean_absolute_difference_in_changes_between_members_as_percent_of_their_mean_size": 7.4}, "rev-vdW-DF2 against HSE06": {"on_each_member's_sign": {"agree": 23, "disagree": 1}, "on_each_pair's_order": {"agree": 261, "disagree": 0, "too_close_to_tell": 15}, "mean_difference": -0.569, "mean_absolute_difference_as_percent_of_the_mean_size": 21.9, "mean_absolute_difference_in_changes_between_members_as_percent_of_their_mean_size": 10.3}}}, {"quantity": "the (+1/0) level, in eV above the middle of each method's own gap", "methods_and_checks": ["Plane-wave DFT, of single defects or pairs in free-standing monolayers, in cells of 72 to 252 sites at Γ, with no spin–orbit coupling. Each charge's lowest shape and spin was searched for, and charged cells are corrected to a lone defect. HSE06, r²SCAN+rVV10 and rev-vdW-DF2 are relaxed on their own lattices. The screened hybrid, whose exact exchange follows the sheet's screening, is a single point on HSE06's structure. X_Y is X on a site of Y, v a vacancy, ad an adatom and i an interstitial. The levels missed their lab check, by about 15% of the gap against 12 that were measured on substrates, and ordered those no better than chance. HSE06's type of doping was right in 24 of 26 cases. No formation energy was checked against a measurement."], "members": [{"member": "v_Mo–O_S", "note": "HSE06's gap is 2.22 eV. At the charge +1, r²SCAN+rVV10 has another shape or spin than HSE06, and rev-vdW-DF2 starts from that.", "HSE06": -1.1, "screened hybrid": -1.16, "r²SCAN+rVV10": -0.97, "rev-vdW-DF2": -0.9}, {"member": "Al_Mo–O_S", "note": "HSE06's gap is 2.22 eV.", "HSE06": -1.04, "screened hybrid": -0.99, "r²SCAN+rVV10": -0.97, "rev-vdW-DF2": -0.85}, {"member": "Si_Mo–O_S", "note": "HSE06's gap is 2.22 eV. At the charge +1, r²SCAN+rVV10 has another shape or spin than HSE06, and rev-vdW-DF2 starts from that.", "HSE06": -1.02, "screened hybrid": -0.99, "r²SCAN+rVV10": -0.97, "rev-vdW-DF2": -0.87}, {"member": "Sc_Mo–O_S", "note": "HSE06's gap is 2.22 eV.", "HSE06": -1.13, "screened hybrid": -1.11, "r²SCAN+rVV10": -1.06, "rev-vdW-DF2": -1.04}, {"member": "Ti_Mo–O_S", "note": "HSE06's gap is 2.22 eV.", "HSE06": -1.15, "screened hybrid": -1.13, "r²SCAN+rVV10": -1.13}, {"member": "V_Mo–O_S", "note": "HSE06's gap is 2.22 eV. At the charge +1, r²SCAN+rVV10 has another shape or spin than HSE06, and rev-vdW-DF2 starts from that.", "HSE06": -1.27, "screened hybrid": -1.24, "r²SCAN+rVV10": -1.11, "rev-vdW-DF2": -1.1}, {"member": "Cr_Mo–O_S", "note": "HSE06's gap is 2.22 eV.", "HSE06": -1.19, "screened hybrid": -1.17, "r²SCAN+rVV10": -1.09}, {"member": "Fe_Mo–O_S", "note": "HSE06's gap is 2.22 eV.", "HSE06": -0.9, "screened hybrid": -0.65, "r²SCAN+rVV10": -0.57, "rev-vdW-DF2": -0.36}, {"member": "Co_Mo–O_S", "note": "HSE06's gap is 2.22 eV. At the charge +1, r²SCAN+rVV10 has another shape or spin than HSE06, and rev-vdW-DF2 starts from that. At the charge 0, r²SCAN+rVV10 has another shape or spin than HSE06, and rev-vdW-DF2 starts from that. ", "HSE06": -0.79, "r²SCAN+rVV10": -0.6, "rev-vdW-DF2": -0.53}, {"member": "Ni_Mo–O_S", "note": "HSE06's gap is 2.22 eV.", "HSE06": -0.71, "screened hybrid": -0.67, "r²SCAN+rVV10": -0.67, "rev-vdW-DF2": -0.66}, {"member": "Cu_Mo–O_S", "note": "HSE06's gap is 2.22 eV.", "HSE06": -0.79, "screened hybrid": -0.77, "r²SCAN+rVV10": -0.74, "rev-vdW-DF2": -0.69}, {"member": "Zn_Mo–O_S", "note": "HSE06's gap is 2.22 eV. At the charge 0, r²SCAN+rVV10 has another shape or spin than HSE06, and rev-vdW-DF2 starts from that.", "HSE06": -0.77, "screened hybrid": -0.73, "r²SCAN+rVV10": -0.74, "rev-vdW-DF2": -0.67}, {"member": "Y_Mo–O_S", "note": "HSE06's gap is 2.22 eV.", "HSE06": -1.1, "screened hybrid": -1.08, "r²SCAN+rVV10": -1.04, "rev-vdW-DF2": -1.03}, {"member": "Zr_Mo–O_S", "note": "HSE06's gap is 2.22 eV.", "HSE06": -1.16, "screened hybrid": -1.14, "r²SCAN+rVV10": -1.14}, {"member": "Nb_Mo–O_S", "note": "HSE06's gap is 2.22 eV. At the charge +1, r²SCAN+rVV10 has another shape or spin than HSE06, and rev-vdW-DF2 starts from that.", "HSE06": -1.32, "r²SCAN+rVV10": -1.11, "rev-vdW-DF2": -1.12}, {"member": "Ru_Mo–O_S", "note": "HSE06's gap is 2.22 eV. At the charge 0, r²SCAN+rVV10 has another shape or spin than HSE06, and rev-vdW-DF2 starts from that.", "HSE06": -0.3, "screened hybrid": -0.2, "r²SCAN+rVV10": -0.28, "rev-vdW-DF2": -0.34}, {"member": "Pd_Mo–O_S", "note": "HSE06's gap is 2.22 eV. At the charge 0, r²SCAN+rVV10 has another shape or spin than HSE06, and rev-vdW-DF2 starts from that.", "HSE06": -0.55, "screened hybrid": -0.51, "r²SCAN+rVV10": -0.54, "rev-vdW-DF2": -0.56}, {"member": "Sn_Mo–O_S", "note": "HSE06's gap is 2.22 eV. At the charge +1, r²SCAN+rVV10 has another shape or spin than HSE06, and rev-vdW-DF2 starts from that. At the charge 0, r²SCAN+rVV10 has another shape or spin than HSE06, and rev-vdW-DF2 starts from that.", "HSE06": -0.79, "screened hybrid": -0.77, "r²SCAN+rVV10": -0.79, "rev-vdW-DF2": -0.85}, {"member": "Sb_Mo–O_S", "note": "HSE06's gap is 2.22 eV.", "HSE06": -0.9, "screened hybrid": -0.87, "r²SCAN+rVV10": -0.89, "rev-vdW-DF2": -0.91}, {"member": "Hf_Mo–O_S", "note": "HSE06's gap is 2.22 eV.", "HSE06": -1.14, "screened hybrid": -1.12, "r²SCAN+rVV10": -1.12}, {"member": "Ta_Mo–O_S", "note": "HSE06's gap is 2.22 eV. At the charge +1, r²SCAN+rVV10 has another shape or spin than HSE06, and rev-vdW-DF2 starts from that.", "HSE06": -1.31, "screened hybrid": -1.26, "r²SCAN+rVV10": -1.11, "rev-vdW-DF2": -1.11}, {"member": "W_Mo–O_S", "note": "No such level was found in or near the gap."}, {"member": "Re_Mo–O_S", "note": "HSE06's gap is 2.22 eV.", "HSE06": 0.38, "screened hybrid": 0.41, "r²SCAN+rVV10": 0.32, "rev-vdW-DF2": 0.33}, {"member": "Pt_Mo–O_S", "note": "HSE06's gap is 2.22 eV.", "HSE06": -0.48, "screened hybrid": -0.46, "r²SCAN+rVV10": -0.47, "rev-vdW-DF2": -0.55}]}, {"quantity": "the (0/-1) level, in eV above the middle of each method's own gap", "methods_and_checks": ["Plane-wave DFT, of single defects or pairs in free-standing monolayers, in cells of 72 to 252 sites at Γ, with no spin–orbit coupling. Each charge's lowest shape and spin was searched for, and charged cells are corrected to a lone defect. HSE06, r²SCAN+rVV10 and rev-vdW-DF2 are relaxed on their own lattices. The screened hybrid, whose exact exchange follows the sheet's screening, is a single point on HSE06's structure. X_Y is X on a site of Y, v a vacancy, ad an adatom and i an interstitial. The levels missed their lab check, by about 15% of the gap against 12 that were measured on substrates, and ordered those no better than chance. HSE06's type of doping was right in 24 of 26 cases. No formation energy was checked against a measurement."], "members": [{"member": "v_Mo–O_S", "note": "HSE06's gap is 2.22 eV.", "HSE06": 0.05, "screened hybrid": 0.11, "r²SCAN+rVV10": 0.08, "rev-vdW-DF2": 0.13}, {"member": "Al_Mo–O_S", "note": "HSE06's gap is 2.22 eV.", "HSE06": 0.1, "screened hybrid": 0.11, "r²SCAN+rVV10": 0.09, "rev-vdW-DF2": 0.03}, {"member": "Si_Mo–O_S", "note": "HSE06's gap is 2.22 eV.", "HSE06": 0.15, "screened hybrid": 0.18, "r²SCAN+rVV10": 0.16, "rev-vdW-DF2": 0.07}, {"member": "Sc_Mo–O_S", "note": "HSE06's gap is 2.22 eV.", "HSE06": -0.1, "screened hybrid": -0.11, "r²SCAN+rVV10": -0.15, "rev-vdW-DF2": -0.2}, {"member": "Ti_Mo–O_S", "note": "HSE06's gap is 2.22 eV.", "HSE06": -0.18, "screened hybrid": -0.15, "r²SCAN+rVV10": -0.09, "rev-vdW-DF2": -0.09}, {"member": "V_Mo–O_S", "note": "HSE06's gap is 2.22 eV.", "HSE06": -0.23, "screened hybrid": -0.22, "r²SCAN+rVV10": -0.18, "rev-vdW-DF2": -0.23}, {"member": "Cr_Mo–O_S", "note": "HSE06's gap is 2.22 eV.", "HSE06": 0.51, "screened hybrid": 0.62, "r²SCAN+rVV10": 0.64, "rev-vdW-DF2": 0.89}, {"member": "Fe_Mo–O_S", "note": "HSE06's gap is 2.22 eV.", "HSE06": 0.23, "screened hybrid": 0.27, "r²SCAN+rVV10": 0.35, "rev-vdW-DF2": 0.49}, {"member": "Co_Mo–O_S", "note": "HSE06's gap is 2.22 eV. At the charge 0, r²SCAN+rVV10 has another shape or spin than HSE06, and rev-vdW-DF2 starts from that. At the charge -1, r²SCAN+rVV10 has another shape or spin than HSE06, and rev-vdW-DF2 starts from that. ", "HSE06": 0.25, "screened hybrid": 0.32, "r²SCAN+rVV10": 0.42}, {"member": "Ni_Mo–O_S", "note": "HSE06's gap is 2.22 eV. At the charge -1, r²SCAN+rVV10 has another shape or spin than HSE06, and rev-vdW-DF2 starts from that.", "HSE06": 0.33, "screened hybrid": 0.43, "r²SCAN+rVV10": 0.4, "rev-vdW-DF2": 0.4}, {"member": "Cu_Mo–O_S", "note": "HSE06's gap is 2.22 eV.", "HSE06": 0.22, "screened hybrid": 0.23, "r²SCAN+rVV10": 0.24, "rev-vdW-DF2": 0.34}, {"member": "Zn_Mo–O_S", "note": "HSE06's gap is 2.22 eV. At the charge 0, r²SCAN+rVV10 has another shape or spin than HSE06, and rev-vdW-DF2 starts from that.", "HSE06": 0.09, "screened hybrid": 0.1, "r²SCAN+rVV10": 0.11, "rev-vdW-DF2": 0.09}, {"member": "Y_Mo–O_S", "note": "HSE06's gap is 2.22 eV.", "HSE06": -0.1, "screened hybrid": -0.1, "r²SCAN+rVV10": -0.15, "rev-vdW-DF2": -0.21}, {"member": "Zr_Mo–O_S", "note": "HSE06's gap is 2.22 eV.", "HSE06": -0.2, "screened hybrid": -0.17, "r²SCAN+rVV10": -0.11, "rev-vdW-DF2": -0.1}, {"member": "Nb_Mo–O_S", "note": "HSE06's gap is 2.22 eV.", "HSE06": -0.34, "screened hybrid": -0.31, "r²SCAN+rVV10": -0.25, "rev-vdW-DF2": -0.28}, {"member": "Ru_Mo–O_S", "note": "HSE06's gap is 2.22 eV. At the charge 0, r²SCAN+rVV10 has another shape or spin than HSE06, and rev-vdW-DF2 starts from that.", "HSE06": 0.85, "screened hybrid": 0.83, "r²SCAN+rVV10": 0.83, "rev-vdW-DF2": 0.86}, {"member": "Pd_Mo–O_S", "note": "HSE06's gap is 2.22 eV. At the charge 0, r²SCAN+rVV10 has another shape or spin than HSE06, and rev-vdW-DF2 starts from that.", "HSE06": 0.48, "screened hybrid": 0.51, "r²SCAN+rVV10": 0.47, "rev-vdW-DF2": 0.48}, {"member": "Sn_Mo–O_S", "note": "HSE06's gap is 2.22 eV. At the charge 0, r²SCAN+rVV10 has another shape or spin than HSE06, and rev-vdW-DF2 starts from that.", "HSE06": 0.12, "screened hybrid": 0.14, "r²SCAN+rVV10": 0.12, "rev-vdW-DF2": 0.05}, {"member": "Sb_Mo–O_S", "note": "HSE06's gap is 2.22 eV.", "HSE06": -0.04, "screened hybrid": -0.01, "r²SCAN+rVV10": -0.02, "rev-vdW-DF2": -0.05}, {"member": "Hf_Mo–O_S", "note": "HSE06's gap is 2.22 eV.", "HSE06": -0.19, "screened hybrid": -0.16, "r²SCAN+rVV10": -0.11, "rev-vdW-DF2": -0.1}, {"member": "Ta_Mo–O_S", "note": "HSE06's gap is 2.22 eV.", "HSE06": -0.32, "screened hybrid": -0.29, "r²SCAN+rVV10": -0.23, "rev-vdW-DF2": -0.27}, {"member": "W_Mo–O_S", "note": "No such level was found in or near the gap."}, {"member": "Re_Mo–O_S", "note": "HSE06's gap is 2.22 eV. The defect overlaps its images, so this value depends on the cell's size.", "HSE06": 1.33, "screened hybrid": 1.32}, {"member": "Pt_Mo–O_S", "note": "HSE06's gap is 2.22 eV.", "HSE06": 0.53, "screened hybrid": 0.57, "rev-vdW-DF2": 0.56}]}]}